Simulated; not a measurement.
{"formula": "K3(CO3)F", "space_group": "R-3c", "property": "Seebeck coefficient against doping and temperature", "of": {"carriers": "electrons"}, "method": {"name": "Boltzmann equation at a constant relaxation time, on r²SCAN's bands with spin–orbit coupling", "program": "The DFT code and BoltzTraP2 26.3.1", "known_error": "In our only tests with gaps over 1 eV in r²SCAN, on three oxides and TiCoSb, whose gaps reach 2.2 eV, it fell short of all 14 measured coefficients, typically by a third."}, "notes": ["BoltzTraP2 interpolated the bands from 48 k-points that symmetry leaves distinct, and misses further points near the edges by about 1 meV.", "Each mass is that of one parabolic band with as many electrons and the same conductivity or Seebeck coefficient.", "The values without an axis are for grains of all orientations side by side.", "While one sign of carrier conducts, the coefficient depends on how the relaxation time changes with energy, and not on its length. The second set of values has scattering in proportion to the density of states, which in doped crystals missed measurements by more, nearly always falling short, and sometimes had the wrong sign.", "The highest power factor is sought among the dopings of 10¹⁷ to 10²¹ per cm³ that give the coefficient the carriers' own sign, and leave the Fermi level within 0.5 eV of the gap.", "Doping only moves the Fermi level in the static crystal's bands, which is crude at 10²¹ per cm³. Phonon drag and polarons are left out, and whether the crystal can be so doped or so heated isn't calculated.", "The remaining notes are on the crystal's structure and ground state.", "The gap in r²SCAN is typically 20 to 30% too narrow, by our tests."], "caution": "Some of these results are doubtful; see the notes after them.", "structure": {"cell": {"a": 7.421, "c": 16.106}, "sites": [["K", "18e", 0.4305, 0, 0.25], ["C", "6a", 0, 0, 0.25], ["O", "18e", 0.8254, 0, 0.25], ["F", "6b", 0, 0, 0]], "relaxed_in": "r²SCAN", "starting_structure": "a measured one from the Crystallography Open Database"}, "values": {"net_doping_per_cm3": [1e+18, 1e+19, 1e+20, 1e+21], "seebeck_coefficient_microvolt_per_K": {"300 K": [-424, -232, -79, null], "600 K": [-514, -318, -139, null], "900 K": [-567, -370, -183, null]}, "seebeck_coefficient_with_scattering_by_density_of_states_microvolt_per_K": {"300 K": [-375, -188, -54, null], "600 K": [-467, -272, -103, null], "900 K": [-519, -323, -141, null]}, "seebeck_coefficient_by_axis_microvolt_per_K": {"a": {"300 K": [-424, -232, -79, null], "600 K": [-514, -318, -139, null], "900 K": [-567, -369, -182, null]}, "c": {"300 K": [-424, -232, -79, null], "600 K": [-515, -319, -140, null], "900 K": [-568, -371, -184, null]}}, "conductivity_over_relaxation_time_1e18_per_ohm_m_s": {"300 K": [0.048, 0.48, 4.7, null], "600 K": [0.047, 0.47, 4.6, null], "900 K": [0.046, 0.46, 4.5, null]}, "conductivity_over_relaxation_time_by_axis_1e18_per_ohm_m_s": {"a": {"300 K": [0.045, 0.45, 4.4, null], "600 K": [0.044, 0.44, 4.4, null], "900 K": [0.044, 0.43, 4.3, null]}, "c": {"300 K": [0.053, 0.53, 5.2, null], "600 K": [0.052, 0.52, 5.1, null], "900 K": [0.051, 0.51, 5.1, null]}}, "fermi_level_above_the_conduction_band_bottom_eV": {"300 K": [-0.06, 0.0, 0.13, null], "600 K": [-0.18, -0.06, 0.11, null], "900 K": [-0.32, -0.13, 0.08, null]}, "conductivity_mass_in_electron_masses": {"300 K": [0.59, 0.59, 0.6, null], "600 K": [0.6, 0.6, 0.61, null], "900 K": [0.61, 0.61, 0.62, null]}, "seebeck_mass_in_electron_masses": {"300 K": [0.58, 0.58, 0.59, null], "600 K": [0.59, 0.59, 0.59, null], "900 K": [0.59, 0.59, 0.59, null]}, "highest_power_factor_over_relaxation_time_1e10_W_per_m_K2_s": {"300 K": 3.2, "600 K": 8.9, "900 K": 16}, "doping_at_that_power_factor_per_cm3": {"300 K": 4e+19, "600 K": 1e+20, "900 K": 2e+20}, "seebeck_coefficient_at_that_power_factor_microvolt_per_K": {"300 K": -128, "600 K": -132, "900 K": -132}, "gap_of_these_bands_eV": 4.68}, "ground_state": {"method": "r²SCAN", "program": "dft", "energy_above_hull_meV_per_atom": 3, "magnetic_order": "none"}, "notes_on_the_results": {"notes": ["The bands have a gap of 4.68 eV, against a gap of 4.68 eV without spin–orbit coupling.", "Within 0.3 eV of their bottom, the conduction bands have minima at Γ (one valley).", "A null Seebeck coefficient at one doping is where the Fermi level would lie over 0.5 eV beyond the gap, which wasn't calculated."]}, "run_times": {"this_property": ["r²SCAN+SOC single point with band energies, 2 runs (16 atoms, 50 k-points): 14 s (bands at 26 k-points) and 31 s (bands at 46 k-points) on 16 vCPUs (Intel Xeon).", "BoltzTraP2, band interpolation and Boltzmann transport (16 atoms, 3 bands, 48 irreducible k-points): 4 s on 4 vCPUs (AMD EPYC).", "BoltzTraP2, band interpolation and search for valleys (16 atoms, 3 bands, 48 irreducible k-points): 2 s on 4 vCPUs (AMD EPYC).", "Together these used 12 vCPU-minutes."]}}